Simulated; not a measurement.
{"formula": "Ag2In2Se3S", "space_group": "C2", "property": "point defect", "of": {"defect": "F on Se's site", "site": ["Se", "2a", 0, 0.7637, 0]}, "method": {"name": "HSE06 supercell at one k-point, with the atoms held where r²SCAN+rVV10 left them after a search in PBEsol, and corrected for its size", "program": "VASP 6.6.1, with our DFT code for the band gap and the permittivities, and pydefect 0.10.1 for the correction", "known_error": "Twenty donors' levels were 0.13 eV from measured ones on average, but the eight deeper than 0.1 eV were 0.3 off and the worst 1.2."}, "notes": ["Only the nearest neighbours are listed, so longer bonds may be left out.", "A shallow level's depth isn't the hybrid's own, since the model takes its mass and permittivity from the study in r²SCAN.", "The remaining notes are on the crystal's structure and ground state.", "r²SCAN+rVV10 puts Cu's and Ag's filled d levels too high, so such a compound's gap is typically 0.6 to 1.1 eV too narrow, and can close."], "caution": "Some of these results are doubtful; see the notes after them.", "values": {"host_band_gap_eV": 1.17, "stable_charges": [1, 0], "transition_levels": [{"charges": "+1/0", "above_valence_band_eV": 1.15, "below_conduction_band_eV": 0.01, "kind": "shallow donor"}]}, "structure": {"cell": {"a": 13.032, "b": 6.131, "c": 5.966, "beta": 117.44}, "sites": [["Ag", "4c", 0.1118, 0, 0.8065], ["In", "4c", 0.1266, 0.5084, 0.3721], ["Se", "2a", 0, 0.7637, 0], ["Se", "4c", 0.2403, 0.2386, 0.2365], ["S", "2b", 0, 0.292, 0.5]], "relaxed_in": "r²SCAN+rVV10", "starting_structure": "a calculated one, made by putting other elements into a structure from the Materials Project or the Crystallography Open Database and relaxing it with the learned potential PET-OMat"}, "ground_state": {"method": "r²SCAN+rVV10", "program": "our DFT code", "energy_above_hull_meV_per_atom": 2, "magnetic_order": "none"}, "notes_on_the_results": {"notes": ["Charges from +1 to −1 were calculated, in a supercell of 48 atoms whose images lie 11.3 Å apart. There, at one mean-value k-point, away from Γ, VASP relaxed ten defect structures with PBEsol, and then, with r²SCAN+rVV10, the best at each charge that the defect held. A relaxation stops, often at its first step in the second functional, once it is predicted to gain under 4 meV more in the first or 8 meV in the second, and that gain is counted. One that runs out of steps may have up to 50 meV left. The size correction (after Kumagai and Oba) uses a static permittivity of 10.5 to 11.5 by axis. Of two sites it is on the one that is lowest at a charge of +1, by 0.05 eV in PBEsol. Its other charges were started only there, and on another site its levels may differ.", "VASP then ran HSE06 on three of the defect's structures and on the perfect cell, with the atoms held. Those are the states that were stable in r²SCAN or might become so, and the hybrid hasn't tested any other charge. The valence-band top is the perfect cell's highest level, moved by r²SCAN's step from its k-point to the true top, and the gap of 1.2 eV is HSE06's by our DFT code.", "As the Fermi level rises through the gap, the defect's charge goes from +1 to 0. (+1/0) is shallow: no deeper state of its electron was found, and a hydrogen-like model with a calculated band mass of 0.12 free-electron masses binds it by roughly 0.013 eV. No negative state was found to be stable in the gap (though the crossing (+1/−1) lies only 0.21 eV inside the conduction band).", "Counting from the valence-band top, the study from r²SCAN+rVV10's energies, in the same gap, has (+1/0) shallow, about 0.013 eV from the conduction-band bottom by a hydrogen-like model.", "At a charge of +1, it has 2 In at 2.16 Å, where Se had 2 In at 2.59 Å and 2 Ag at 2.67 Å (of which 2 Ag are now 3.72 to 3.78 Å away), and lies 0.9 Å off the site.", "In HSE06 some of the charge is in a band at a charge of 0, so that state is left out.", "These further numbers aren't settled. A state at a charge of 0 isn't counted, since some of the charge is in a band. If it is counted, then by HSE06's own states, at +1, 0 and −1, (+1/0) lies 0.58 eV inside the conduction band. The energy of so spread an electron depends on the cell. At its one k-point, the perfect crystal's lowest empty level lies 0.95 eV above the conduction-band bottom, and the electron gains up to 0.10 eV by exchange with itself."]}, "run_times": {"this_property": ["Our DFT code, r²SCAN single point, 2 runs (8 atoms): 6 s (50 k-points) and 24 s (200 k-points) on 4 vCPUs (AMD EPYC).", "Our DFT code, r²SCAN single point with band energies (8 atoms, 135 k-points, bands at 179 k-points): 15 s on 16 vCPUs (AMD EPYC).", "Our DFT code, r²SCAN single point with band energies, 2 runs (8 atoms): 18 s (135 k-points, bands at 5 k-points) and 23 s (5×5×5 k-mesh, bands at 4 k-points) on 4 vCPUs (AMD EPYC).", "Our DFT code, HSE06 single point (8 atoms, 75 k-points): 78 s on 16 vCPUs (AMD EPYC).", "Our DFT code, r²SCAN DFPT Γ-point phonons, permittivity and Born charges with their ground state (8 atoms, 200 k-points, further k-points of its own for the field's response): 2.3 min on 16 vCPUs (AMD EPYC).", "pydefect, finite-size charge corrections, 11 runs: 2 to 4 s each on 4 vCPUs (AMD EPYC), summing to 32 s.", "Its runs, timed or not, include those on the perfect crystal, and the semilocal search for the defect's structures."]}}